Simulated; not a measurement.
{"formula": "AgBr", "space_group": "Fm-3m", "property": "band gap", "method": {"name": "HSE06, without phonons or spin–orbit coupling, but for the values that name the coupling", "program": "dft", "known_error": "In our tests on 80 compounds of Cu or Ag, HSE06 missed the measured gap by 0.35 eV on average, and was usually too narrow."}, "structure": {"cell": {"a": 5.786}, "sites": [["Ag", "4a", 0, 0, 0], ["Br", "4b", 0.5, 0.5, 0.5]], "relaxed_in": "r²SCAN", "starting_structure": "a measured one from the Crystallography Open Database"}, "values": {"band_gap_eV": 2.03, "gap_type": "indirect", "valence_top_at": "L", "conduction_bottom_at": "Γ", "least_direct_gap_eV": 3.77, "least_direct_gap_at": "Γ", "band_gap_with_spin_orbit_eV": 1.95}, "measured": ["The measured band gap is 2.69 eV, an indirect gap, at 4.2 K, by optical absorption, on a pure crystal, taken here to be of the form with space group Fm-3m (Joesten, thesis, 1966).", "A measured gap includes the effects of vibrations and of spin–orbit coupling, which usually narrow it, and an optical one is lower again by the exciton's binding. Where the gap is indirect, a value that isn't said to be direct or indirect may be the lowest direct gap.", "Measured: band gap 2.5 eV (powder, UV-vis diffuse reflectance).", "Measured: band gap 2.68 eV (indirect).", "Measured: band gap 2.68 eV (NaCl structure, indirect, at low temperature).", "Measured on AgBr (phase not stated): smallest direct gap 4.44 eV (4.2 K, exciton peak plus binding energy, optical absorption)."], "ground_state": {"method": "r²SCAN", "program": "dft", "energy_above_hull_meV_per_atom": 0, "band_gap_eV": 1.29, "magnetic_order": "none"}, "notes_on_the_results": {"notes": ["The gap with spin–orbit coupling is HSE06's, less the 0.08 eV that the coupling takes from the gap in r²SCAN on this structure."]}, "run_times": {"this_property": ["HSE06 single point with band energies (2 atoms, 7×7×7 k-mesh, bands at 2 k-points): 6 s on 16 vCPUs (Intel Xeon).", "r²SCAN+SOC single point with band energies (2 atoms, 6×6×6 k-mesh, with a search for the band edges over many further k-points): 5 s on 4 vCPUs (AMD EPYC).", "Together these used 1.9 vCPU-minutes.", "Of these, the runs added for a study of the band edges with spin–orbit coupling (methods run: r²SCAN+SOC) used 20 vCPU-seconds.", "A calculation may also rest on runs that weren't added for it."]}}